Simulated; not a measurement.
{"formula": "Rb2OsF6", "space_group": "P-3m1", "property": "a calculation that gave no result", "of": {"calculation": "magnetocrystalline anisotropy", "settings": {"functional": "r2SCAN", "self-consistent": false}}, "method": {"name": "magnetocrystalline anisotropy, for the crystal as relaxed in r²SCAN", "program": "dft"}, "notes": ["The remaining notes are on the crystal's structure and ground state.", "The magnetic orders were compared without spin–orbit coupling, which is strong on Os, and can change which is lowest.", "r²SCAN can choose the wrong magnetic order, or give one to a crystal that really has none."], "caution": "The crystal's structure or ground state is in some doubt; see the notes after the results.", "structure": {"cell": {"a": 5.989, "c": 4.738}, "sites": [["Rb", "2d", "1/3", "2/3", 0.2915], ["Os", "1a", 0, 0, 0], ["F", "6i", 0.1582, 0.8418, 0.7767]], "relaxed_in": "r²SCAN", "starting_structure": "a calculated one, made by putting other elements into a structure from the Materials Project or the Crystallography Open Database and relaxing it with the learned potential PET-OMat"}, "ground_state": {"method": "r²SCAN", "program": "dft", "energy_above_hull_meV_per_atom": 0, "magnetic_order": "antiferromagnetic"}, "notes_on_the_results": {"notes": ["The anisotropy is not settled, since second variation couldn't be solved, and self-consistent runs alone aren't made for an order of so low a symmetry. The finest k-mesh has 75 points, with a smearing of 0.05 eV.", "The remaining notes are on the crystal's structure and ground state.", "In its magnetic order, a distortion strains the crystal by up to 2.1% and shifts atoms by up to 0.09 Å, which is averaged out in the structure that is given.", "Without a U, the gap in r²SCAN of a compound with moments on an open d shell can be several times too narrow.", "By the formula's charges, its Os has four 5d electrons, and in an octahedron spin–orbit coupling usually leaves such an ion with no moment (J = 0). So the real crystal may well have no moments on Os, and no order of them. In our tests K₂OsBr₆ and Ba₂YIrO₆ kept their moments even with the coupling, though both are really non-magnetic (Warzanowski et al., doi:10.1103/PhysRevB.108.125120, 2023; and Hammerath et al., arXiv:1707.06027, 2017)."]}, "run_times": {"this_calculation": ["r²SCAN single point with force-theorem magnetic anisotropy, stopped by an error (18 atoms, 75 k-points, spin-polarised): 47 s on 16 vCPUs (Intel Xeon).", "r²SCAN single point (18 atoms, 75 k-points, spin-polarised): 40 s on 16 vCPUs (Intel Xeon).", "pymatgen, Ewald sums of magnetic dipoles: 1 s on 4 vCPUs (AMD EPYC).", "Together these used 23 vCPU-minutes."]}}